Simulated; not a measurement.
{"material": "amorphous Hf₃₉Al₃₄Si₂₇ oxide", "family": "amorphous high-κ oxides", "design": {"base": "Hf", "second": "Al", "second_percent": 34, "third": "Si", "third_percent": 27, "fourth": null, "fourth_percent": 0, "nitrogen": 0}, "nominal_atomic_percent": {"Al": 12.01, "Hf": 13.78, "O": 64.66, "Si": 9.54}, "method": "One cell of this glass, which learned potentials quenched from the melt and DFT then relaxed. One cell's values scatter about the glass's. Springs kept the hot anions from pairing. So fast a quench leaves more disorder than a real glass has, and the composition may really crystallise or unmix. VASP then calculated the cells in r²SCAN+rVV10 at one k-point, without spin. A cell counts as relaxed if no force is over 0.15 eV/Å. A learned potential proposes how the ions follow a strain or a field, and directions in which it slides are pinned. That can leave one cell's modulus a fifth too high. The moduli are Voigt's averages, an upper bound. Neighbours are counted within 1.32 times the cation's usual distance to its three nearest anions, and their means are over the cations. The mean bond length averages each kind of bond's median. The formation energy is from the elements' crystals and molecules, whose runs had their own cutoff and k-meshes, with no correction. The electrons' responses are plain r²SCAN's. The spectrum is of independent electrons on a finer mesh, with the empty bands raised by HSE06's shift. Tauc's line is fitted where α is 30,000 to 200,000 per cm, and no gap is given where it ends well below the cells' lowest transitions. The index is at 633 nm, from ε∞ in a finite field, with that spectrum's dispersion.", "check_against_measurements": {"summary": "Against measurements on dense films and bulk glasses of oxides and oxynitrides, this method's mean error, and its root-mean-square error in a change, were: density 1% low and 5% (45 cases); Young's modulus 18% low and 21% (29 cases); index 1% high and 3% (34 cases); dielectric constant κ 3% low and 37% (76 cases); Tauc gap 13% low and 23% (31 cases, and 1 with no value). Over amorphous materials of all sorts, they were 1% high and 2% for 50 bond lengths, and 1% high and 13% for 53 coordination numbers. No formation energy or thermal conductivity was compared.", "properties": {"density": {"bar": "met", "least_change_taken_as_resolved": "12%"}, "Young's modulus": {"bar": "missed, with an error in a change of 21% (23% among films), against a bar of 11% and 64% for predicting no change", "least_change_taken_as_resolved": "26%"}, "refractive index": {"bar": "missed, with an error in a change of 4.1% among films, against a bar of 3.5% and 19% for predicting no change", "least_change_taken_as_resolved": "7%"}, "dielectric constant κ": {"bar": "missed, with an error in a change of 37% (45% among films), against a bar of 15% and 90% for predicting no change", "least_change_taken_as_resolved": "57%"}, "Tauc gap": {"bar": "missed, with an error in a change of 23%, against a bar of 9% and 39% for predicting no change", "least_change_taken_as_resolved": "26%"}, "mean bond length": {"bar": "missed, with an error in a change of 2.7% among films, against a bar of 2% and 22% for predicting no change", "least_change_taken_as_resolved": "4%"}, "mean coordination number": {"bar": "missed, with an error in a change of 13% (15% among films), against a bar of 10% and 69% for predicting no change", "least_change_taken_as_resolved": "17%"}}}, "atoms_in_the_cell": {"Al": 12, "Hf": 14, "O": 64, "Si": 9}, "density_g_per_cm3": 5.587, "youngs_modulus_gpa": 130.753, "mean_coordination": 5.2, "mean_bond_length_angstrom": 1.917, "formation_energy_ev_per_atom": -3.32, "static_dielectric_constant": 10.118, "refractive_index": 1.796, "tauc_gap_ev": 5.823, "bulk_modulus_gpa": 102.414, "shear_modulus_gpa": 50.789, "electronic_dielectric_constant": 3.158, "hse06_gap_between_levels_at_gamma_ev": 5.698, "failures": [], "structure_from_the_learned_potential": {"cubic_cell_side_angstrom": 10.697, "positions_angstrom": {"Al": [[9.149, 2.096, 1.727], [0.503, 10.545, 2.168], [3.389, 2.889, 4.652], [9.24, 6.23, 4.536], [4.44, 8.575, 2.023], [9.135, 3.358, 5.876], [6.439, 0.134, 1.62], [5.369, 8.111, 9.097], [8.014, 8.049, 7.504], [7.513, 0.558, 6.953], [7.31, 3.098, 0.127], [9.881, 7.452, 2.183]], "Hf": [[10.055, 7.576, 9.761], [9.804, 9.031, 5.463], [0.062, 5.439, 7.62], [8.671, 10.475, 10.169], [3.451, 0.392, 2.51], [4.726, 7.628, 6.349], [6.927, 8.009, 4.043], [1.083, 0.651, 9.948], [2.182, 8.869, 7.624], [10.675, 4.747, 1.051], [6.075, 4.892, 4.935], [5.002, 10.637, 5.374], [2.694, 6.172, 9.958], [3.523, 3.132, 10.37]], "O": [[10.336, 2.634, 4.836], [5.96, 3.651, 1.14], [8.933, 7.971, 3.554], [6.13, 7.256, 10.378], [2.142, 5.041, 8.081], [9.491, 6.982, 7.878], [0.402, 8.783, 2.404], [8.301, 7.516, 5.749], [6.159, 8.979, 5.621], [10.092, 3.6, 7.814], [3.382, 3.259, 6.328], [1.929, 4.638, 0.431], [7.765, 3.231, 9.157], [8.475, 9.731, 6.878], [8.658, 1.902, 7.003], [7.033, 0.759, 5.216], [8.656, 7.365, 0.852], [7.303, 0.525, 8.825], [1.864, 0.305, 1.046], [2.257, 10.365, 8.826], [3.225, 7.385, 0.977], [8.241, 1.93, 3.19], [7.393, 3.78, 5.711], [8.339, 8.637, 9.239], [5.18, 9.816, 9.218], [4.79, 10.145, 1.219], [0.63, 9.43, 6.593], [3.696, 1.201, 4.434], [7.522, 1.359, 0.667], [4.689, 9.61, 3.64], [10.531, 9.56, 10.085], [4.147, 4.896, 9.779], [7.278, 10.092, 3.075], [3.652, 2.484, 1.644], [3.79, 7.525, 8.502], [0.156, 7.198, 5.047], [1.205, 0.883, 3.411], [7.512, 5.863, 3.981], [9.819, 1.416, 9.365], [8.863, 3.625, 0.839], [2.039, 6.753, 3.284], [9.474, 10.61, 4.347], [5.642, 0.833, 7.189], [9.848, 0.506, 1.249], [4.485, 5.491, 6.498], [5.584, 1.373, 2.624], [3.874, 9.54, 6.601], [10.31, 5.468, 9.819], [1.815, 5.282, 5.671], [5.305, 6.837, 4.586], [7.278, 9.54, 0.639], [10.041, 5.759, 2.758], [6.123, 7.775, 2.105], [0.053, 2.903, 2.189], [0.68, 7.006, 0.923], [4.952, 1.81, 9.659], [4.873, 3.671, 3.725], [2.742, 9.106, 2.482], [1.946, 2.366, 9.592], [1.216, 7.369, 8.791], [2.662, 7.595, 5.819], [6.306, 7.558, 7.698], [2.005, 3.356, 3.8], [9.708, 5.074, 5.839]], "Si": [[9.037, 2.55, 8.468], [5.135, 2.872, 2.266], [0.695, 2.455, 3.659], [1.853, 7.788, 1.986], [5.606, 0.594, 8.821], [8.04, 0.549, 3.952], [7.086, 7.915, 0.747], [1.695, 6.72, 4.868], [3.025, 4.767, 6.728]]}}, "structure_relaxed_by_dft": {"cubic_cell_side_angstrom": 10.681, "positions_angstrom": {"Al": [[9.14, 2.103, 1.723], [0.501, 10.532, 2.174], [3.396, 2.872, 4.652], [9.214, 6.226, 4.516], [4.437, 8.551, 2.027], [9.14, 3.364, 5.891], [6.431, 0.129, 1.617], [5.355, 8.082, 9.084], [7.989, 8.032, 7.485], [7.498, 0.558, 6.948], [7.296, 3.094, 0.117], [9.862, 7.439, 2.168]], "Hf": [[10.028, 7.568, 9.732], [9.787, 9.023, 5.461], [0.073, 5.456, 7.589], [8.653, 10.464, 10.151], [3.447, 0.386, 2.498], [4.714, 7.621, 6.332], [6.906, 8.012, 4.035], [1.081, 0.638, 9.936], [2.178, 8.863, 7.604], [10.663, 4.744, 1.047], [6.073, 4.883, 4.942], [5.008, 10.62, 5.366], [2.684, 6.17, 9.93], [3.5, 3.149, 10.373]], "O": [[10.332, 2.628, 4.844], [5.954, 3.642, 1.143], [8.912, 7.964, 3.531], [6.111, 7.236, 10.365], [2.141, 5.02, 8.087], [9.475, 6.988, 7.844], [0.397, 8.77, 2.381], [8.276, 7.508, 5.726], [6.154, 8.97, 5.633], [10.06, 3.614, 7.779], [3.361, 3.23, 6.331], [1.939, 4.625, 0.438], [7.744, 3.225, 9.133], [8.454, 9.716, 6.873], [8.658, 1.888, 6.991], [7.025, 0.765, 5.213], [8.646, 7.339, 0.837], [7.284, 0.526, 8.816], [1.864, 0.3, 1.05], [2.276, 10.344, 8.827], [3.223, 7.39, 0.972], [8.228, 1.948, 3.184], [7.393, 3.779, 5.719], [8.308, 8.617, 9.227], [5.173, 9.787, 9.202], [4.788, 10.121, 1.211], [0.627, 9.441, 6.586], [3.695, 1.186, 4.418], [7.512, 1.356, 0.666], [4.71, 9.561, 3.635], [10.516, 9.54, 10.066], [4.144, 4.903, 9.763], [7.27, 10.085, 3.076], [3.644, 2.47, 1.654], [3.771, 7.51, 8.492], [0.151, 7.199, 5.036], [1.212, 0.888, 3.409], [7.495, 5.848, 3.963], [9.811, 1.421, 9.354], [8.86, 3.62, 0.816], [2.036, 6.732, 3.278], [9.468, 10.598, 4.335], [5.624, 0.836, 7.181], [9.838, 0.512, 1.244], [4.466, 5.479, 6.482], [5.579, 1.361, 2.622], [3.863, 9.531, 6.585], [10.31, 5.461, 9.792], [1.797, 5.278, 5.688], [5.302, 6.826, 4.578], [7.283, 9.521, 0.649], [10.028, 5.751, 2.754], [6.12, 7.76, 2.1], [0.059, 2.911, 2.19], [0.682, 6.986, 0.916], [4.931, 1.807, 9.662], [4.877, 3.649, 3.735], [2.732, 9.098, 2.5], [1.93, 2.365, 9.595], [1.201, 7.341, 8.739], [2.656, 7.586, 5.806], [6.289, 7.527, 7.686], [2.02, 3.364, 3.8], [9.699, 5.081, 5.814]], "Si": [[9.026, 2.551, 8.452], [5.132, 2.864, 2.272], [0.707, 2.463, 3.663], [1.85, 7.779, 1.985], [5.582, 0.592, 8.816], [8.033, 0.563, 3.947], [7.08, 7.895, 0.741], [1.686, 6.708, 4.862], [3.018, 4.743, 6.732]]}}, "run_times": ["melt and quench on the learned potential PET-MAD-S 1.6 (with VASP's single points, to correct its pressure), 6 runs (99 to 102 atoms): 6,218 to 6,604 s each on 4 vCPUs (AMD EPYC).", "r²SCAN+rVV10 relaxation in VASP, 6 runs (99 to 102 atoms): 221 to 471 s each on 16 vCPUs (AMD EPYC, Intel Xeon).", "r²SCAN response to a field in VASP, 4 runs (99 to 102 atoms): 772 to 1,928 s each on 16 vCPUs (AMD EPYC, Intel Xeon).", "r²SCAN+rVV10 force constants in VASP, 4 runs (99 to 102 atoms): 394 to 678 s each on 16 vCPUs (AMD EPYC, Intel Xeon).", "r²SCAN+rVV10 elastic constants in VASP, 6 runs (99 to 102 atoms): 694 to 1,423 s each on 16 vCPUs (AMD EPYC, Intel Xeon).", "HSE06 levels in VASP, 4 runs (99 to 102 atoms): 141 to 154 s each on 16 vCPUs (AMD EPYC, Intel Xeon).", "r²SCAN optical spectrum in VASP, 4 runs (99 to 102 atoms): 380 to 671 s each on 16 vCPUs (AMD EPYC, Intel Xeon).", "r²SCAN response to a field in VASP (again, by damped steps, as the Born charges had missed their sum rule) (99 atoms): 1,523 s on 16 vCPUs (AMD EPYC)."]}